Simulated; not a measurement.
{"film": "amorphous SiBCN with 8% H", "guest": "W", "charge": "0", "method": "Plane-wave PAW DFT in our DFT code, at Γ, in fixed periodic cells with one added atom of the guest. Many starts were proposed by a learned potential, and r²SCAN found every structure here, with a cutoff of 330 eV, coarse grids and a held total spin. Energies are single points at those structures, with a free spin and the program's search for lower electronic states, in r²SCAN, r²SCAN+rVV10 and PBEsol at 570 eV, and in HSE06 and DD-PBE0 at 510 eV. (The cutoffs are smooth, and the program's warnings quote their upper ends, 10% higher.) Another method may prefer another site, spin or path than r²SCAN's. DD-PBE0 is PBE0 with 1/ε∞ of exact exchange, here 0.27. A full shell with a wide gap was tested for a magnetic state only in r²SCAN. There is no spin–orbit coupling, and no thermal or zero-point term. A cell's highest filled and lowest empty Kohn–Sham levels are given where they lie at the guest, shifted for its images, which can put them outside the gap.", "cells": "The film is modelled by 5 periodic cells, with no surface, which were chosen from 12 for a low energy and a wide gap. Each was built from chosen groups, with no dangling bond, by Wooten, Winer and Weaire's bond switching on our own rough springs, at a chosen 2.3 g/cm³, so its chemistry is assumed, and a deposited film has more defects. The learned potential PET-MAD-S 1.6 then relaxed each, with or without a brief anneal, and kept whichever of 20 or more local disturbances lowered it, and r²SCAN+rVV10 relaxed it to zero stress. This record uses 3 of them. Once relaxed, the first has a threefold Si, a twofold B and two threefold C, and the second a twofold N.", "check_against_measurements": "This film and charge haven't been checked. In the method's main check, which it missed, singly charged ions' barriers in SiO₂ and As₂Se₃ were about a quarter too low. Six looser comparisons were from 56% too low to 31% too high, and four disputed or doubtful measurements were missed by factors of 2 to 9.", "known_errors": "Cells' barriers scatter by a median 21% of their mean. A missed chain leaves a barrier too high, and a missed site too low. Searched twice as hard from another seed, 11 barriers under 2.8 eV moved by a mean of 7% (37% at worst). Higher ones are usually too high: 11 moved by a mean of 12% (39% at worst), mostly downwards. The RPA, at r²SCAN's structures, differed from 113 full shells' barriers by a mean of 4%, and VASP's r²SCAN from 14 barriers by 1%. In cells four times as large, 9 barriers at charge +1 moved by a mean of 1.4%, and 3 other saddles weren't found again. Real films have rarer and deeper traps, and other defects, than a few small cells do.", "film_alone": {"atoms_in_a_cell": {"Si": 28, "B": 24, "N": 54, "C": 8, "H": 10}, "density_g_per_cm3": 2.4, "r²SCAN_permittivity_at_Γ_as_a_median_of_three_cells": {"static": 6.78, "optical": 3.76}, "gap_at_Γ_eV": {"r²SCAN": 2.57, "r²SCAN+rVV10": 2.55, "PBEsol": 2.1, "HSE06": 3.32, "DD-PBE0": 4.23}, "flaws_summed_over_these_cells": {"Si with 3 bonds": 1, "Si with 5 bonds": 1, "B with 2 bonds": 1, "N with 4 bonds": 4, "C with 3 bonds": 2, "N with 2 bonds": 1, "B with 4 bonds": 2}}, "definitions": "A cell's barrier is the highest top on the lowest chain of hops found that takes the guest from its lowest site to a site at least 10 Å away, and counts from the lowest site. The search, in r²SCAN, pulled the guest from the low sites in many directions, ran elastic bands between some of them, converged the saddles that mattered, and relaxed to both sides of each. The other methods were run only at the first site and r²SCAN's one or two highest tops, so they can miss their own highest. It's that atom's own barrier, with no field and no other defect. The charge is the whole cell's, and the barrier has no correction for its images. The film's strain energy is that of its atoms as they stand, with the guest taken away, over the untouched film. Its lasting change compares the last site with the first, each emptied and relaxed. Two of the film's atoms count as bonded up to 0.33 Å over their covalent radii's sum, unless both are Si, Ge, B or P and they share two or more N, O or C neighbours. A bond is listed as broken or made only if their distance also changes by over 0.5 Å, and a metal's contacts with metals, Si or Ge aren't listed.", "this_charge's_mean_energy_over_the_stablest_at_mid-gap_eV": {"r²SCAN": 0.0, "HSE06": 0.0}, "methods_spread_percent_of_r²SCAN's": 5, "methods_agree_on_the_cells'_order": false, "by_cell": {"cell 1": {"search": "7 paths that a learned potential proposed, 308 pulls (93 of them drawing together atoms of the film that had lost a bond) and 14 bands met 192 sites and 32 converged saddles, in 20,853 force calls, of which the last 8,127 gained little or nothing.", "r²SCAN": {"lowest_site": {"film's_bonds_changed": {"broken": {"Si–N": 6, "Si–C": 2, "B–N": 1}, "made": {"Si–N": 3, "Si–C": 2, "Si–Si": 2, "B–N": 2}}, "neighbours_Å": "N 1.95, N 2.04, N 2.04, N 2.16, C 2.24, N 2.33, Si 2.47", "cell's_moment_μB": 0, "lowest_empty_level": {"over_the_film's_valence_edge_eV": 0.94, "share_on_the_guest": 0.48}, "film's_strain_energy_eV": 7.04, "atoms_within_3.6_Å_of_the_guest_xyz": "N -0.88 0.59 -1.64; N -0.90 -1.79 0.38; N 0.47 1.96 0.31; N -1.59 0.20 1.45; C 1.26 -0.46 1.80; N 1.72 0.46 -1.50; Si 1.60 -1.34 -1.31; H -0.35 2.54 0.35; Si -0.40 -0.29 2.71; B -2.11 -0.15 -1.94; Si 0.45 1.04 -2.64; Si -2.61 -1.17 0.39; B 1.44 2.13 1.31; B -0.12 -3.02 0.23; B 2.69 0.11 1.59; N 2.78 1.47 1.00; N -3.19 -0.08 -0.95; Si -2.20 1.82 1.76; Si 3.09 1.33 -0.74; Si 1.15 -2.17 2.47"}, "highest_top": {"distance_from_the_lowest_site_Å": 1.5, "film's_bonds_changed_since_then": {"broken": {"Si–N": 2, "B–N": 1}, "made": {"Si–N": 1, "B–N": 1}}, "neighbours_Å": "N 1.84, N 1.85, Si 2.36, C 2.46, N 2.58, N 2.66", "cell's_moment_μB": 0.0, "guest's_Hirshfeld_moment_μB": 0.58, "lowest_empty_level": {"over_the_film's_valence_edge_eV": 0.16, "share_on_the_guest": 0.16}, "film's_strain_energy_eV": 7.76, "atoms_within_3.6_Å_of_the_guest_xyz": "N -0.38 1.55 0.92; N 1.26 -0.79 -1.10; Si -2.30 -0.13 -0.50; C 2.05 0.42 1.28; Si 0.64 0.88 2.24; N 0.26 -0.92 2.40; B 1.20 -2.19 -0.71; N -0.05 1.54 -2.16; Si 1.95 -1.29 1.80; B -1.25 0.93 -2.61; H 0.83 2.79 -1.10; N 1.94 -2.44 0.51; N -2.50 1.01 -1.75; C -2.27 -1.68 -1.60; Si 2.42 -0.24 -2.24; Si -1.34 2.98 1.06"}, "hops": [{"top_eV": 1.08, "neighbours_at_the_top_Å": "N 1.95, N 2.02, N 2.09, N 2.15, C 2.22, N 2.34, Si 2.46", "next_site_eV": 0.23, "neighbours_there_Å": "N 1.96, N 1.99, N 2.13, C 2.19, N 2.31, N 2.35, Si 2.48", "guest_moves_Å": 0.1, "film's_largest_move_Å": 1.4}, {"top_eV": 1.09, "neighbours_at_the_top_Å": "N 1.95, N 1.99, N 2.18, C 2.22, N 2.27, N 2.30, Si 2.39", "next_site_eV": 0.2, "neighbours_there_Å": "N 1.83, N 2.05, N 2.13, N 2.30, N 2.35, C 2.35", "guest_moves_Å": 0.1, "film's_largest_move_Å": 1.3}, {"top_eV": 6.23, "top_is": "the highest point of a pull or a band, as no saddle converged", "neighbours_at_the_top_Å": "N 1.84, N 1.85, Si 2.36, C 2.46, N 2.58, N 2.66", "next_site_eV": 3.03, "neighbours_there_Å": "N 1.70, C 2.07, N 2.12, B 2.14", "guest_moves_Å": 2.2, "film's_largest_move_Å": 1.4}, {"top_eV": 4.65, "top_is": "the highest point of a pull or a band, as no saddle converged", "neighbours_at_the_top_Å": "C 1.91, B 2.09, C 2.24, Si 2.47, N 2.75", "next_site_eV": 4.13, "neighbours_there_Å": "B 1.95, C 2.02, C 2.08, N 2.28, Si 2.50", "guest_moves_Å": 1.8, "film's_largest_move_Å": 1.1}, {"top_eV": 5.59, "neighbours_at_the_top_Å": "B 2.15, N 2.15, N 2.16, B 2.24, N 2.38", "next_site_eV": 3.83, "neighbours_there_Å": "N 2.08, N 2.10, N 2.19, B 2.38, Si 2.38", "guest_moves_Å": 3.9, "film's_largest_move_Å": 0.9, "lesser_sites_passed": 4}, {"top_eV": 5.1, "neighbours_at_the_top_Å": "N 2.20, N 2.28, N 2.29, B 2.36, Si 2.46", "next_site_eV": 4.63, "neighbours_there_Å": "N 2.25, C 2.27, N 2.43, B 2.44, Si 2.52", "guest_moves_Å": 2.9, "film's_largest_move_Å": 1.4, "lesser_sites_passed": 1}], "film's_bonds_changed_at_the_end": {"broken": {"Si–N": 1, "B–C": 1, "B–N": 2}, "made": {"Si–N": 2, "Si–B": 1, "B–N": 2, "C–N": 1}}, "lasting_change_in_the_film_eV": -2.18}}, "cell 2": {"search": "10 paths that a learned potential proposed, 426 pulls (184 of them drawing together atoms of the film that had lost a bond) and 23 bands met 287 sites and 40 converged saddles, in 26,577 force calls, of which the last 8,151 gained little or nothing.", "r²SCAN": {"lowest_site": {"film's_bonds_changed": {"broken": {"Si–N": 2, "B–N": 1}, "made": {"Si–N": 1, "Si–B": 1}}, "neighbours_Å": "N 1.96, N 2.02, B 2.13, N 2.16, B 2.20, N 2.25", "guest's_Bader_charge_e": 1.65, "cell's_moment_μB": 0, "highest_filled_level": {"over_the_film's_valence_edge_eV": 0.43, "share_on_the_guest": 0.33}, "lowest_empty_level": {"over_the_film's_valence_edge_eV": 2.0, "share_on_the_guest": 0.49}, "film's_strain_energy_eV": 3.87, "atoms_within_3.6_Å_of_the_guest_xyz": "N 0.68 0.97 -1.56; N -0.28 -1.97 -0.38; B -1.85 0.69 0.79; N 1.03 -0.25 1.89; B 1.34 1.71 -0.39; N -0.71 1.55 1.46; H -1.00 1.49 -2.17; C -2.07 -1.03 1.77; Si 0.17 0.91 2.86; Si -1.55 -2.58 0.67; N 0.84 3.06 0.22; B 2.48 -0.10 2.00; B -0.21 2.94 1.20; B 0.51 -3.02 -1.01; N -2.96 1.32 0.15; Si 1.32 -1.95 2.31; Si 1.74 0.54 -2.91; B -1.15 -1.08 3.05; Si 3.23 1.31 -0.09; N -1.94 1.42 -2.55; N 1.97 -2.79 -1.08"}, "highest_top": {"distance_from_the_lowest_site_Å": 5.4, "film's_bonds_changed_since_then": {"broken": {"Si–N": 2, "Si–C": 3, "B–C": 1, "B–N": 1, "N–H": 1}, "made": {"Si–N": 3, "Si–B": 1, "B–N": 1, "B–C": 1, "N–H": 1}}, "neighbours_Å": "N 1.77, N 2.04, N 2.16, N 2.17, B 2.29, N 2.80", "guest's_Bader_charge_e": 1.81, "cell's_moment_μB": 0.0, "guest's_Hirshfeld_moment_μB": 0.18, "highest_filled_level": {"over_the_film's_valence_edge_eV": 0.37, "share_on_the_guest": 0.31}, "lowest_empty_level": {"over_the_film's_valence_edge_eV": 1.17, "share_on_the_guest": 0.31}, "film's_strain_energy_eV": 9.42, "atoms_within_3.6_Å_of_the_guest_xyz": "N -1.47 -0.46 0.87; N 1.53 -0.52 1.24; N 0.63 1.62 -1.29; N -0.80 -0.02 -2.02; B -0.86 1.46 -1.54; B 1.37 0.74 2.07; H 0.00 -0.19 -2.63; B 1.91 0.78 -1.87; N 2.44 -0.46 -1.30; Si -1.68 -2.21 0.40; Si 2.43 -1.45 0.18; B 1.20 2.57 -0.34; Si -0.88 -0.68 2.67; C -1.81 2.36 -0.66; C 0.25 0.64 3.07; B 0.06 -2.94 1.21; B 1.50 -1.53 2.40; N 0.17 -2.08 2.55; N 1.50 -2.91 0.41; N 2.25 1.79 1.84; N 0.61 3.40 0.64; Si -2.21 -0.97 -2.57; N -2.60 -2.15 -1.19"}, "hops": [{"top_eV": 1.85, "top_is": "the highest point of a pull or a band, as no saddle converged", "neighbours_at_the_top_Å": "N 1.92, N 2.04, N 2.16, B 2.23, N 2.64, N 2.84, B 2.95", "next_site_eV": 0.92, "neighbours_there_Å": "N 2.05, N 2.08, N 2.29, N 2.34, N 2.42, B 2.53, C 2.65", "guest_moves_Å": 1.6, "film's_largest_move_Å": 0.4}, {"top_eV": 2.87, "top_is": "the highest point of a pull or a band, as no saddle converged", "neighbours_at_the_top_Å": "N 1.94, N 2.12, B 2.33, N 2.35, N 2.35, N 2.62", "next_site_eV": 1.13, "neighbours_there_Å": "N 2.01, N 2.02, N 2.15, B 2.18", "guest_moves_Å": 2.1, "film's_largest_move_Å": 1.5, "lesser_sites_passed": 1}, {"top_eV": 4.03, "top_is": "the highest point of a pull or a band, as no saddle converged", "neighbours_at_the_top_Å": "C 1.95, N 2.08, B 2.10, Si 2.34, N 2.43, B 2.96", "next_site_eV": 1.21, "neighbours_there_Å": "C 1.90, N 1.98, N 2.09, C 2.11, B 2.30, N 2.30", "guest_moves_Å": 5.4, "film's_largest_move_Å": 2.9, "lesser_sites_passed": 7}, {"top_eV": 5.85, "top_is": "the highest point of a pull or a band, as no saddle converged", "neighbours_at_the_top_Å": "C 2.06, N 2.18, H 2.19, N 2.23, C 2.32, N 2.43, Si 2.53, N 2.69, C 2.72, N 2.76", "next_site_eV": 0.51, "neighbours_there_Å": "C 1.87, N 1.99, N 2.08, C 2.20, B 2.27, N 2.28", "guest_moves_Å": 0.2, "film's_largest_move_Å": 0.8, "lesser_sites_passed": 1}, {"neighbours_at_the_top_Å": "N 1.77, N 2.04, N 2.16, N 2.17, B 2.29, N 2.80", "next_site_eV": 3.65, "neighbours_there_Å": "N 1.99, N 2.10, N 2.12, N 2.18, B 2.28", "guest_moves_Å": 3.9, "film's_largest_move_Å": 1.6, "lesser_sites_passed": 4}, {"top_eV": 4.86, "top_is": "the highest point of a pull or a band, as no saddle converged", "neighbours_at_the_top_Å": "N 2.10, N 2.24, B 2.28, B 2.30, N 2.43, N 2.47, N 2.57", "next_site_eV": 1.94, "neighbours_there_Å": "N 1.97, N 1.99, B 2.13, N 2.17, B 2.20, N 2.25", "guest_moves_Å": 3.7, "film's_largest_move_Å": 1.1, "lesser_sites_passed": 1}], "film's_bonds_changed_at_the_end": {"broken": {"Si–N": 2, "Si–C": 1}, "made": {"Si–N": 2, "B–N": 1}}, "lasting_change_in_the_film_eV": 1.9}}, "cell 3": {"search": "6 paths that a learned potential proposed, 585 pulls (244 of them drawing together atoms of the film that had lost a bond) and 28 bands met 418 sites and 43 converged saddles, in 32,497 force calls, of which the last 1,342 gained little or nothing.", "r²SCAN": {"first_site": {"film's_bonds_changed": {"broken": {"Si–N": 8, "B–N": 3, "B–C": 1}, "made": {"Si–N": 7, "B–N": 6}}, "neighbours_Å": "N 2.13, B 2.13, N 2.17, B 2.20, C 2.25, N 2.45, Si 2.61", "guest's_Bader_charge_e": 1.37, "cell's_moment_μB": 0, "highest_filled_level": {"over_the_film's_valence_edge_eV": 0.68, "share_on_the_guest": 0.38}, "lowest_empty_level": {"over_the_film's_valence_edge_eV": 2.55, "share_on_the_guest": 0.43}, "film's_strain_energy_eV": 2.35, "atoms_within_3.6_Å_of_the_guest_xyz": "N 1.26 1.42 0.96; B 0.45 -1.22 1.69; N 0.41 1.30 -1.68; B -1.78 -0.03 1.30; C -0.47 0.06 2.20; N -1.89 -1.21 -0.99; Si 0.77 -2.39 -0.71; B 0.71 1.13 2.25; H -0.49 1.46 -2.12; C -0.25 -2.48 0.82; H 0.14 -0.11 -2.73; B -1.78 -2.27 0.29; N -2.78 1.06 1.25; N -2.47 -1.60 1.51; B -1.58 -2.20 -2.02; B 1.51 1.67 -2.53; N 1.51 -1.58 2.63; N -0.28 -2.76 -2.09; N -3.03 1.30 -1.28"}, "highest_top": {"distance_from_the_lowest_site_Å": 1.5, "film's_bonds_changed_since_then": {"broken": {"Si–N": 5, "B–N": 6, "B–C": 1}, "made": {"Si–N": 5, "Si–B": 1, "B–B": 1, "B–N": 3, "B–C": 1}}, "neighbours_Å": "N 1.79, N 2.05, N 2.08, N 2.12", "guest's_Bader_charge_e": 1.87, "cell's_moment_μB": 2.0, "guest's_Hirshfeld_moment_μB": 1.61, "lowest_empty_level": {"over_the_film's_valence_edge_eV": 0.98, "share_on_the_guest": 0.51}, "film's_strain_energy_eV": 7.8, "atoms_within_3.6_Å_of_the_guest_xyz": "N -0.92 0.00 1.54; N 0.71 -1.93 -0.06; N 0.82 1.90 -0.25; N 1.08 -0.20 -1.82; H 1.95 -0.08 -1.23; B -0.61 -2.41 0.42; H 0.06 2.58 -0.13; B -1.23 -1.54 1.73; Si 1.04 -1.96 -1.75; Si 1.82 -2.02 1.36; B -1.32 0.63 2.73; B 1.77 2.20 -1.43; N -3.10 1.07 0.17; C 0.27 -2.10 2.57; Si 2.18 2.30 1.28; B 1.45 0.61 -3.04; N 2.99 -0.76 1.81"}, "hops": [{"top_eV": 3.46, "top_is": "the highest point of a pull or a band, as no saddle converged", "neighbours_at_the_top_Å": "N 1.98, B 2.01, B 2.07, C 2.21, N 2.53, Si 2.58", "next_site_eV": 0.07, "neighbours_there_Å": "N 2.00, N 2.00, B 2.10, B 2.29, N 2.62, Si 2.69", "guest_moves_Å": 0.3, "film's_largest_move_Å": 0.8, "lesser_sites_passed": 1}, {"top_eV": 2.37, "neighbours_at_the_top_Å": "N 1.93, N 2.12, B 2.17, N 2.30, N 2.44, Si 2.61, B 2.88", "next_site_eV": 0.41, "neighbours_there_Å": "N 1.92, N 2.09, B 2.19, N 2.31, N 2.37, Si 2.65, B 2.98", "guest_moves_Å": 0.5, "film's_largest_move_Å": 1.8}, {"top_eV": 5.19, "top_is": "the highest point of a pull or a band, as no saddle converged", "neighbours_at_the_top_Å": "N 2.19, N 2.24, N 2.30, N 2.33, Si 2.55, N 2.64, N 2.71, Si 2.76, N 2.92", "next_site_eV": 1.78, "neighbours_there_Å": "N 1.97, N 2.02, N 2.10, B 2.23, N 2.33, B 2.65", "guest_moves_Å": 0.3, "film's_largest_move_Å": 1.6, "lesser_sites_passed": 5}, {"neighbours_at_the_top_Å": "N 1.79, N 2.05, N 2.08, N 2.12", "next_site_eV": 2.89, "neighbours_there_Å": "N 1.94, N 1.99, B 2.22, Si 2.40, N 2.46, N 2.61", "guest_moves_Å": 3.7, "film's_largest_move_Å": 1.3, "lesser_sites_passed": 8}, {"top_eV": 5.1, "neighbours_at_the_top_Å": "N 1.75, N 2.07, Si 2.47, B 2.94", "next_site_eV": 2.84, "neighbours_there_Å": "N 1.80, C 2.01, N 2.16, B 2.38, Si 2.39, N 2.49", "guest_moves_Å": 3.0, "film's_largest_move_Å": 0.9, "lesser_sites_passed": 2}, {"top_eV": 5.81, "neighbours_at_the_top_Å": "B 2.10, C 2.13, N 2.20, N 2.23, N 2.71", "next_site_eV": 5.37, "neighbours_there_Å": "N 1.74, N 2.17, B 2.24, N 2.49, N 2.85", "guest_moves_Å": 5.5, "film's_largest_move_Å": 1.1, "lesser_sites_passed": 9}], "film's_bonds_changed_at_the_end": {"broken": {"Si–N": 5, "B–N": 5, "B–C": 1}, "made": {"Si–N": 5, "Si–B": 1, "B–N": 3, "B–C": 1}}, "lasting_change_in_the_film_eV": 1.56}}}, "doubts": ["Some of these results are doubtful; see the notes after them."], "notes_on_the_results": {"doubts": ["At the highest top in cell 1, the state in r²SCAN, r²SCAN+rVV10, HSE06 and DD-PBE0 has opposite spins on different atoms, but the structure was found without spin.", "The highest top in cell 1 is the highest point of a pull or a band, as no saddle converged, so it's rough.", "In cell 1 the single points put the barrier far from the search's own, so an electronic state probably differs.", "At the lowest site in cell 1, the guest binds to or undoes a flaw of the cell's own (C with 3 bonds, N with 4 bonds, Si with 3 bonds), which may hold some of the charge, and may be rarer in a real film.", "At the highest top in cell 2, the state in HSE06 and DD-PBE0 has a moment of about 2 μB, but the structure was found with 0.", "In cell 2 the guest leaves the film damaged, so a lower way probably exists, which may be a collective one.", "At the highest top in cell 3, the state in r²SCAN, r²SCAN+rVV10, PBEsol, HSE06 and DD-PBE0 has a moment of about 2 μB, but the structure was found with 0.", "At the lowest site in cell 3, the guest binds to or undoes a flaw of the cell's own (B with 4 bonds, N with 4 bonds), which may hold some of the charge, and may be rarer in a real film.", "In cell 3 the guest leaves the film damaged, so a lower way probably exists, which may be a collective one.", "The search in cell 3 was still finding lower chains or sites near its end."]}, "run_times": ["further relaxations at one charge, in r²SCAN at the searches' cutoff, in our DFT code, 3 runs (125 atoms): 102 to 140 s each on one H100.", "a stretch of the search for hops, in r²SCAN at the searches' cutoff, in our DFT code, 7 runs (125 atoms): 399 to 3,585 s each on one H100.", "searches for saddles and their ends with a learned potential, and not DFT, 6 runs (125 atoms): 283 to 575 s each on one shared H100.", "saddles from proposed paths, in r²SCAN at the searches' cutoff, in our DFT code, 3 runs (125 atoms): 246 to 406 s each on one H100.", "bands that could complete a lower chain, in r²SCAN at the searches' cutoff, in our DFT code, 3 runs (125 atoms): 104 to 174 s each on one H100.", "single points in r²SCAN, with the search for lower states, in our DFT code, 12 runs (124 to 125 atoms): 230 to 1,304 s each on 8 vCPUs (AMD EPYC 9755).", "single points in r²SCAN, then r²SCAN+rVV10, then PBEsol, with the search for lower states, in our DFT code, 6 runs (125 atoms): 201 to 490 s each on 8 vCPUs (AMD EPYC 9755).", "single points in HSE06, then DD-PBE0, with the search for lower states, in our DFT code, 6 runs (125 atoms): 35 to 51 s each on one H100.", "relaxations of the film with the guest taken out, in r²SCAN at the searches' cutoff, in our DFT code, 3 runs (124 atoms): 290 to 692 s each on 4 vCPUs (AMD EPYC 9755)."]}